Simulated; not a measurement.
{"step": "Si–H → H in one of that atom's back bonds, in a cell of charge +1", "site": "a dangling bond on Si, backed by three C", "place": "0.8 Å into the 4H-SiC from interface 1, the Si face, (0001), of 4H-SiC under SiO₂", "stack": "SiO₂ on the polar faces of 4H-SiC", "series": ["H that leaves one passivated site, to end in a back bond (at H183, a dangling bond on Si, backed by three C) in a stack of SiO₂ on the polar faces of 4H-SiC, by the charge", "the step X–H → H in one of that atom's back bonds, in a cell of charge +1 (X is the site's own atom), at the dangling bonds in a stack of SiO₂ on the polar faces of 4H-SiC"], "model": "The clean cell has 282 atoms and is 11.1 × 11.1 Å in the plane. It repeats 15 Å of 4H-SiC and 11 Å of amorphous SiO₂, with no vacuum. In the plane the 4H-SiC has r²SCAN's lattice constant (a = 3.078 Å). The film is one small, fully bonded network of about 2.2 g/cm³, which stands in for the glass. Interface 1 has 11 Si–O bonds to the film, with one C adatom on three Si. Interface 2 has eight C–Si and three C–O bonds to the film. The cell is one of 48 networks that were annealed by switching bonds under a model of springs, with eight H atoms on chosen sorts of site. The learned potential PET-MAD relaxed the lowest, and r²SCAN chose among eight for a low energy, a clean gap, a small field in the channel and a usual density. The cell was aged until 47 anneals and pushes with PET-MAD proposed nothing that r²SCAN put 0.01 eV lower. r²SCAN then relaxed its atoms and its period. A real interface has many local structures, and this is only one.", "method": "Plane-wave PAW DFT in our DFT code, with waves that fade out about a cutoff of 510 eV and end at 561, the one k-point (¼, ¼, ¼) and 0.01 eV of Gaussian smearing. A model of springs sketched routes for this step, with its possible partners and the sides from which they meet. A learned potential followed those, and proposed 3 routes. The meta-GGA r²SCAN took a single point at each one's top, and relaxed the ends of each, with all atoms free in a fixed lattice. It ran a climbing-image nudged elastic band of five inner images on 3 of them, and the one with about the lowest top is given, with a preference for the named bonds and for low ends. The screened hybrid HSE06 then relaxed that route's ends and band again. The values in the double range-separated hybrid HISS are single points on HSE06's structures. A charge's periodic images are removed by this study's own solution of Komsa and Pasquarello's model for layered dielectrics. A band edge is the bulk's in the same functional, lined up by the potential in its layer. Every functional's start, top and end were solved with a search for lower electronic states. This is one step at one site of one model, and another mechanism can be lower. The energies have no vibrations, tunnelling or temperature.", "known_errors": "Against 10 measured activation energies of H₂'s reaction with dangling bonds and of the H's loss, with zero-point terms, HSE06 was 0.35 eV off on average (16% of their size). That missed our marks, but beat predicting no change between like cases. The others' mean misses were: HISS 0.36 eV (17%), r²SCAN 0.39 eV (18%). At the Si and Ge of a channel, its barriers counted from H₂ in the gas were on average 0.33 eV too low (21%), and its energies to free an H atom 0.48 eV too high (18%). Some of the measured barriers count from H₂ dissolved in the oxide, which could move that first error by 0.1 eV (6%) either way. Those are all in Si, SiGe, SiC or SiO₂, and no other material's, passivant's or step's energy was checked. This stack's HSE06 barrier for holes from 4H-SiC into amorphous SiO₂, at its (0001) face, is 0.64 eV (23%) under the median of 4 laboratories' measurements, which span 1.1 eV. This stack's HSE06 barrier for electrons from the valence edge of 4H-SiC into amorphous SiO₂, at its (0001) face, is 0.72 eV (12%) under one laboratory's measurement. In 162 cases drawn at random, a wider search from another seed found a top over 0.1 eV lower in r²SCAN for 11, by up to 1.05 eV (65% of its barrier). In 124 cases, VASP's r²SCAN barrier on the same structures differed by 0.01 eV on average (0.9%).", "notes": ["In r²SCAN the program warned that an end may lie above its minimum, which would make the barrier from it too low.", "In r²SCAN the path dips at least 0.07 eV under its start on that side of the top, so the barrier from that dip is higher.", "In HSE06 and HISS the start has spin or a change of bonds elsewhere in the stack. Its energy then depends on this thin cell, so no barrier or reaction energy uses it.", "In r²SCAN the start has a hole in the stack's own bands, or on atoms further from the site. Its energy then may depend on this thin cell, so no barrier or reaction energy uses it."], "conventions": "The reaction energy is the end's less the start's. Each is this route's own local minimum, with the reactants or the products side by side, and their lowest form can lie well under it. Atoms keep their numbers in the clean stack, but for added ones and the site's own H, which follow those, and z runs across the layers. Each near atom is given in one periodic image, so a bond may cross the cell's edge. An IAO charge is an atom's charge in our DFT code's intrinsic atomic orbitals. This thin cell's gap is wider than the bulk's, so it can hold a carrier on atoms that it would leave in a thick layer.", "bonds_in_HSE06": {"formed": ["C155–H283"]}, "reverse_barrier_eV": {"HSE06": 0.09, "HISS": 0.14, "r²SCAN": 0.08}, "eV over the neutral passivated site alone and a hole at the valence edge of 4H-SiC": {"top": {"HSE06": 1.84, "HISS": 1.7, "r²SCAN": 2.19}, "end": {"HSE06": 1.76, "HISS": 1.57, "r²SCAN": 2.11}}, "paths": {"HSE06": {"distance_along_it_angstrom": [0.0, 0.4, 0.81, 1.26, 1.77, 2.21, 2.55], "uncorrected_energy_eV": [0.0, 0.17, 0.29, 0.76, 1.32, 1.66, 1.57], "lengths_angstrom": {"C155–Si171": [1.9, 1.91, 1.89, 1.9, 1.95, 2.02, 2.16], "C155–H283": [2.82, 2.81, 2.62, 2.33, 1.85, 1.36, 1.15]}}, "r²SCAN": {"distance_along_it_angstrom": [0.0, 0.38, 0.82, 1.29, 1.71, 2.19, 2.52], "uncorrected_energy_eV": [0.0, -0.07, 0.09, 0.61, 1.32, 1.76, 1.68], "lengths_angstrom": {"C155–Si171": [1.9, 1.91, 1.89, 1.9, 1.96, 2.03, 2.2], "C155–H283": [2.82, 2.81, 2.59, 2.29, 1.9, 1.37, 1.16]}}}, "hydrogen's_vibrations_in_r²SCAN": {"moving_atoms_with_all_others_held": ["H283"], "harmonic_modes_per_cm": {"start": [788, 853, 2351], "top": ["840i", 773, 1859], "end": [693, 1281, 2112]}, "zero_point_energy_to_add_eV": {"barrier": {"H": -0.084, "D": -0.06}, "reverse_barrier": {"H": -0.09, "D": -0.064}, "reaction_energy": {"H": 0.006, "D": 0.004}}}, "electrons_in_HSE06": {"gap of 4H-SiC, eV": 3.13, "start": {"iao_charges": {"H283": -0.1, "Si171": 0.9, "C155": -1.07}, "hirshfeld_spins": {"C160": 0.3, "C181": 0.17, "Si145": 0.1, "Si176": 0.09}}, "top": {"iao_charges": {"H283": 0.16, "Si171": 0.91, "C155": -0.98}, "hirshfeld_spins": {"Si171": 0.37, "C155": 0.17, "H283": 0.08, "Si140": 0.06}, "localised orbitals over the valence edge of 4H-SiC": [{"eV": 0.04, "spin": "up", "filling": 1.0, "largest_shares": {"Si171": 0.23, "C155": 0.16, "H283": 0.16, "C153": 0.05}}, {"eV": 1.86, "spin": "down", "filling": 0.0, "largest_shares": {"Si171": 0.25, "H283": 0.16, "C155": 0.15, "Si140": 0.06}}]}, "end": {"iao_charges": {"H283": 0.22, "Si171": 0.84, "C155": -0.99}, "hirshfeld_spins": {"Si171": 0.51, "C155": 0.08}, "localised orbitals over the valence edge of 4H-SiC": [{"eV": 0.06, "spin": "up", "filling": 1.0, "largest_shares": {"Si171": 0.38, "H283": 0.09, "C153": 0.08, "C156": 0.07}}, {"eV": 2.29, "spin": "down", "filling": 0.0, "largest_shares": {"Si171": 0.37, "H283": 0.1, "C155": 0.08}}]}}, "ends_in_HSE06": {"start": [{"atom": "H283", "bonds_angstrom": {"Si171": 1.457}}, {"atom": "Si171", "bonds_angstrom": {"H283": 1.457, "C156": 1.878, "C153": 1.894, "C155": 1.901}, "bond_angles_degrees": [102.8, 108.0, 108.9, 111.6, 112.1, 113.4]}, {"atom": "C155", "bonds_angstrom": {"Si168": 1.876, "Si171": 1.901, "Si173": 1.903, "Si140": 1.905}, "bond_angles_degrees": [105.2, 106.1, 107.9, 111.0, 111.3, 115.2]}], "end": [{"atom": "H283", "bonds_angstrom": {"C155": 1.154, "Si171": 1.701}, "bond_angles_degrees": [96.4]}, {"atom": "Si171", "bonds_angstrom": {"H283": 1.701, "C153": 1.825, "C156": 1.835}, "bond_angles_degrees": [106.1, 120.6, 128.6]}, {"atom": "C155", "bonds_angstrom": {"H283": 1.154, "Si168": 1.909, "Si173": 1.965, "Si140": 1.98}, "bond_angles_degrees": [80.0, 94.2, 106.9, 110.8, 115.8, 146.4]}]}, "near_atoms_in_HSE06_angstrom": {"start": {"H283": [-1.18, 0.76, 0.76], "C155": [0.35, -0.53, -1.23], "Si171": [-1.01, 0.69, -0.68], "O226": [-0.46, -1.89, 1.07], "Si173": [2.11, -0.08, -0.67], "Si168": [-0.18, -2.19, -0.53], "O264": [0.01, 0.36, 2.5], "O257": [2.37, -0.22, 0.95], "Si211": [-0.04, -1.25, 2.51], "C156": [-0.56, 2.41, -1.29], "O241": [0.89, 2.55, 1.07], "C153": [-2.72, 0.14, -1.29], "Si174": [1.11, 2.83, -0.54], "Si220": [0.64, 1.86, 2.54], "Si140": [0.32, -0.53, -3.13], "C161": [2.48, 1.67, -1.18], "C154": [1.15, -3.46, -1.12], "Si141": [-0.54, 2.42, -3.17], "Si172": [-1.82, 3.66, -0.7], "Si138": [-2.69, 0.19, -3.19], "Si179": [-3.93, 1.43, -0.74], "O277": [-4.01, 1.54, 0.89], "C127": [1.59, -1.77, -3.76]}, "top, those over 0.1 Å from the start": {"H283": [0.0, 0.0, 0.0], "Si171": [-1.07, 0.77, -0.84], "Si173": [2.22, -0.07, -0.66], "O264": [-0.1, 0.4, 2.32]}, "end, those over 0.1 Å from the start": {"H283": [0.22, -0.03, -0.17], "C155": [0.43, -0.58, -1.17], "Si171": [-1.16, 0.82, -0.7], "Si173": [2.26, -0.08, -0.67], "O264": [-0.08, 0.4, 2.3]}}, "other_routes_in_r²SCAN": ["Its top lies 0.16 eV under the given one's, and in it Si176–C181 also forms.", "Its top lies 0.02 eV under the given one's."], "run_times": ["r²SCAN relaxation in our DFT code (282 atoms): 48 s on 16 vCPUs (AMD EPYC).", "r²SCAN single point with a search for lower states in our DFT code, 4 runs (282 atoms): 100 to 550 s each on 16 vCPUs (AMD EPYC, Intel Xeon Platinum 8259CL).", "sketches of the reaction's routes from a model of springs: 3 s on 2 vCPUs (AMD EPYC).", "searches for saddles and their ends with a learned potential, and not DFT (282 atoms): 20 s on one shared H100.", "r²SCAN single point in our DFT code, 3 runs (282 atoms): 67 to 88 s each on 16 vCPUs (AMD EPYC, Intel Xeon).", "r²SCAN relaxation of a reaction's end in our DFT code, 6 runs (282 atoms): 88 to 366 s each on 16 vCPUs (AMD EPYC, Intel Xeon).", "r²SCAN elastic band in our DFT code, 3 runs (282 atoms): 1,777 to 2,224 s each on 16 vCPUs (AMD EPYC).", "HSE06 relaxation in our DFT code (282 atoms): 221 s on 16 vCPUs (AMD EPYC).", "HSE06 single point with a search for lower states in our DFT code (282 atoms): 29 s on one H200.", "HSE06 relaxation of a reaction's end in our DFT code, 2 runs (282 atoms): 641 to 875 s each on 16 vCPUs (AMD EPYC, Intel Xeon 6975P-C).", "HSE06 elastic band in our DFT code (282 atoms): 6,565 s on 32 vCPUs (Intel Xeon).", "HSE06 single point with a search for lower states in our DFT code, 3 runs (282 atoms): 682 to 1,585 s each on 32 vCPUs (AMD EPYC, Intel Xeon).", "HISS single point with a search for lower states in our DFT code, 3 runs (282 atoms): 595 to 1,260 s each on 32 vCPUs (AMD EPYC, Intel Xeon).", "HISS single point with a search for lower states in our DFT code (282 atoms): 53 s on one H200.", "r²SCAN displacements of hydrogen in our DFT code, 3 runs (282 atoms): 205 to 885 s each on 16 vCPUs (AMD EPYC, AMD EPYC 9755, Intel Xeon)."]}